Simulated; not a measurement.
{"material": "amorphous W₇₁Mg₂₉", "nominal_atomic_percent": {"Mg": 29.0, "W": 71.0}, "how_its_cells_were_made": "The learned potential PET-MAD-S 1.6 cooled 6 melts of about 100 atoms (starting temperature 3000 to 3300 K) at 33 to 98 K/ps, with its pressure corrected to DFT's, to 45% of their starting temperature, and then to 300 K in a few ps. VASP, in r²SCAN at one k-point, without spin, then relaxed each glass's atoms and volume at 0 K. So fast a quench leaves more disorder than a real glass has, and the composition may really crystallise or unmix.", "caution": "Some of these results are doubtful; see the notes after them.", "cell": "Number 5 of 6. One cell's values scatter about the glass's.", "atoms_in_the_cell": {"Mg": 29, "W": 71}, "structure": {"method": "A learned potential's quench, relaxed in r²SCAN by VASP.", "cubic_cell_side_angstrom": 12.072, "positions_angstrom": {"Mg": [[3.26, 4.0, 8.22], [5.66, 4.76, 6.19], [3.41, 0.39, 6.47], [1.79, 5.7, 10.69], [4.94, 0.67, 3.68], [5.92, 4.02, 9.08], [6.96, 7.19, 4.37], [9.57, 11.02, 0.07], [4.35, 8.09, 2.63], [2.37, 5.64, 6.07], [4.88, 5.44, 3.57], [3.48, 2.94, 4.97], [1.88, 5.33, 3.08], [4.43, 3.3, 2.14], [1.64, 7.74, 1.49], [4.43, 7.51, 5.53], [2.27, 7.85, 8.24], [0.02, 2.44, 3.29], [2.37, 0.75, 2.5], [4.6, 10.67, 1.89], [3.59, 8.28, 11.58], [4.07, 5.66, 0.55], [3.55, 1.28, 9.2], [0.83, 0.48, 8.69], [1.13, 3.45, 0.64], [11.65, 5.18, 5.09], [5.02, 6.72, 8.3], [1.18, 2.5, 6.76], [10.92, 4.97, 2.34]], "W": [[7.51, 10.98, 10.33], [5.86, 9.87, 4.44], [1.77, 8.12, 4.67], [11.75, 7.0, 9.21], [10.17, 9.18, 10.17], [7.36, 8.47, 9.41], [9.89, 9.82, 2.92], [11.29, 1.47, 11.3], [5.56, 11.52, 8.55], [10.11, 12.01, 9.41], [6.72, 8.86, 6.85], [6.88, 11.66, 0.7], [7.76, 6.26, 7.49], [6.19, 9.03, 12.02], [4.21, 9.78, 6.95], [7.73, 1.31, 8.62], [8.04, 3.47, 7.1], [8.65, 8.34, 0.09], [10.11, 5.37, 7.6], [10.49, 0.14, 4.13], [9.64, 8.34, 7.6], [2.51, 10.46, 9.57], [10.54, 2.47, 8.54], [11.94, 11.98, 1.47], [7.36, 9.41, 2.38], [0.44, 4.81, 8.04], [6.57, 6.76, 1.31], [6.52, 3.9, 12.01], [6.99, 1.97, 1.73], [0.96, 8.6, 10.84], [9.15, 7.11, 2.62], [11.21, 6.83, 12.0], [2.06, 10.58, 0.58], [3.77, 3.32, 11.11], [4.56, 11.16, 11.18], [5.66, 1.98, 7.04], [11.96, 9.77, 8.37], [8.6, 1.1, 6.02], [4.88, 9.22, 9.39], [12.06, 7.52, 6.51], [6.01, 1.54, 10.58], [0.04, 11.04, 10.96], [1.23, 2.97, 9.96], [11.44, 9.22, 0.92], [7.58, 4.58, 2.51], [6.57, 6.3, 10.78], [7.69, 12.02, 3.49], [1.56, 10.27, 6.45], [8.69, 10.17, 5.3], [8.85, 5.66, 0.34], [8.66, 4.89, 5.0], [1.95, 0.79, 11.47], [9.57, 7.44, 5.21], [11.07, 4.46, 10.52], [9.55, 0.9, 1.78], [8.53, 1.48, 11.21], [8.41, 10.69, 7.89], [10.95, 12.03, 6.78], [6.78, 2.55, 4.66], [0.91, 0.28, 4.97], [8.51, 4.04, 9.9], [11.65, 7.62, 3.38], [9.18, 6.6, 9.92], [9.19, 2.66, 3.61], [3.23, 10.34, 4.39], [4.38, 1.26, 0.46], [0.81, 10.26, 3.24], [11.33, 9.76, 5.34], [10.6, 2.72, 5.88], [6.36, 11.81, 6.02], [9.54, 3.26, 0.66]]}}, "density": {"method": "The volume that VASP's r²SCAN gave after the learned potential's quench.", "known_error": "Against 31 measured amorphous metals it was 3% high on average, and its root-mean-square error in a change was 9%.", "g_per_cm3": 13.0}, "resistivity": {"method": "Calculated by the Kubo–Greenwood formula, in r²SCAN without spin, by our plane-wave PAW DFT code, at 500 eV on a shifted 3×3×3 mesh. The formula's delta function is broadened to a half-width of 0.1 eV at 1/e of its height. The conductivity is averaged over the axes. The structure is VASP's relaxed one, with no thermal motion, so the temperature enters only by the Fermi function. Spin–orbit coupling, localisation beyond the cell, and a real sample's impurities, voids and surfaces are left out.", "known_error": "It narrowly missed our bar on 93 measured amorphous metals with under 40% of Mn, Fe and Co. It was about 10% low on average, and the root-mean-square error of the logarithm was 26% (32% among films), against 53% for one constant. By a split made afterwards, the 71 that are based on transition metals give 21% against 28%, with 83% of clearly different pairs in the right order, where our bar is 85%. All ten that measure over 300 µΩ cm came out at 0.4 to 0.7 of that. Only one of the 93 held nitrogen, and none was a boride or phosphide of an early transition metal.", "cautions": ["Some of these results are doubtful; see the notes after them."], "at_300_k_microohm_cm": 164.0, "at_other_broadenings_microohm_cm": {"0.05 eV": 171.0, "0.2 eV": 168.0, "0.4 eV": 158.0}, "notes_on_the_results": {"cautions": ["In this cell, Bragg reflections are stronger than in most of our glasses, and such partial order can lower the resistivity.", "In this cell, the program found no broadening at which the conductivity is level at 300 K.", "Among the checked alloys that were calculated at 100 to 200 µΩ cm, one constant did as well as this method (22%), so a small difference from another such alloy may not be real."]}}, "density_of_states": {"method": "Our sums over the same levels, in r²SCAN without spin, by our plane-wave PAW DFT code, each broadened by exp(−x²/s²) with s = 0.15 eV, and counting both spins.", "known_error": "It wasn't checked against measurements. A measured Sommerfeld coefficient is larger than the bare one, by the electrons' coupling to vibrations and spins.", "at_the_fermi_level_per_ev_and_atom": 0.59}, "notes_on_the_results": {"caution": ["Some or all of this alloy's cells have partly unmixed, into domains about as wide as a cell. So the values can depend on the cell's size, and needn't be a uniform glass's."]}, "run_times": ["r²SCAN ground state and Kubo–Greenwood sums in our DFT code (100 atoms): 262 s on 16 vCPUs (AMD EPYC)."]}